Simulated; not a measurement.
{"title": "A matched pair for the selective deposition of HfO₂: HfCl₄, with SiMe₂(NMe₂)₂ as the inhibitor, on Cu(111) and on hydroxylated Si₃N₄", "precursor": "HfCl₄ [hafnium tetrachloride]", "inhibitor": "SiMe₂(NMe₂)₂ [bis(dimethylamino)dimethylsilane]", "co-reactant": "H₂O [water]", "series": ["Selective deposition: HfCl₄ [hafnium tetrachloride], after each inhibitor, on two surfaces. The first is bare Cu(111), and the second is β-Si₃N₄(0001) with 6.0 OH and 6.0 NH per nm²", "Selective deposition: HfCl₄ [hafnium tetrachloride], after SiMe₂(NMe₂)₂ [bis(dimethylamino)dimethylsilane], on two surfaces. The first is bare Cu(111), and the second is each member in turn"], "method": "Plane-wave PAW DFT, on periodic slabs. Learned potentials quenched any glass and proposed the poses and paths, and r²SCAN+rVV10 refined the lowest, so it gives the structures, bond lengths and charges. The other functionals' energies are single points on those structures, with hybrids only where the slab has a gap. A lower pose or path may exist, and only a few sorts of first reaction were searched. On a layer those were up to three sorts at what is left of the surface, and one attack on the inhibitor.", "known_errors": "Such calculations failed our test of whether they predict a measured selectivity. A kinetic rule, which we fixed beforehand, turned their energies into a call of growth on one surface, on the other, or with no selectivity. It was right for 22 of 50 published cases (44%), where always saying “no selectivity” is right for 25. Of the 25 selective cases it got 6 and had 3 backwards, and it called 9 of the other 25 selective. Where all the functionals agreed it was right for 19 of 38. On 24 further cases it got 11, as does that same guess. This tests the slabs, the energies and that rule together, and says nothing of any one energy's accuracy. The simpler comparisons of rates that are given here weren't tested themselves, and neither they nor the methods' agreement should be read as a forecast of whether or where a film grows. Each surface is one small, ideal patch, which is taken to stay as it is. A rate is that of the most reactive site that was found, however scarce, so a face with few such sites can seem as reactive as one with many. Steps, grain boundaries, dirt, later reactions, the precursor's decomposition in the gas and the growth of nuclei are left out, so a ratio of first steps' rates isn't a film's selectivity. This method's transition states missed our check against measurements: r²SCAN+rVV10 put 18 of 19, mostly of small molecules on silicon and metals, lower against the gas than experiments do, and was off by 0.38 eV on average (76% of their mean size, or 3.7 decades in a rate at 250 °C), and rev-vdW-DF2 by 0.30 eV (59%). A second check judged r²SCAN+rVV10's mean errors by pass marks that we fixed beforehand. Its measurements are mostly of small molecules, and its desorptions mostly of weakly bound ones, near 200 K. The 55 free-energy barriers to desorption from metals were 22% off, mostly too high, which passes, but is no better than guessing one value for all (rev-vdW-DF2 was 30% off, mostly too low, and misses). Without Au and Ag r²SCAN+rVV10's error is 32%, which would miss. The 31 on bare oxides and graphite were 18% off, which passes (rev-vdW-DF2 was 29% off, and misses). The 20 prefactors of desorption were 1.5 decades off, mostly too high, which only just passes, but is no better than guessing one value for all. The 16 free-energy barriers to a first reaction on metals were 26% off, mostly too low, which misses (rev-vdW-DF2 was 26% off, mostly too low, and misses). The 14 free-energy barriers to a layer's decomposition on metals were 51% off, mostly too high, which misses, and is no better than guessing one value for all (rev-vdW-DF2 was 50% off, and misses). The worst was four times too high, in a perfect layer that left its fragments no free site, and 3 more layers gave no value. The 10 chances that a precursor reacts at a collision were 4.2 decades off, too high in 8, which misses, and is no better than guessing one value for all (rev-vdW-DF2 was 4.0 decades off, too high in 8, and misses). About half of those references are our estimates from the dose that saturates a face, whereas the calculation is for its best site. The 12 chances that H₂ or CH₄ reacts at a collision with a metal were 1.6 decades off, too high in 12, which passes (rev-vdW-DF2 was 1.0 decades off, too high in 10, and passes). The 43 full layers' densities were 27% off, which misses. On metals the outcome was right for 42 of 43 molecules that react on heating, and 18 of 27 that leave whole, which misses. Another 5 of its slowest cases hadn't ended. No rate was checked for a precursor of Mo, Ru or Hf, on a native oxide, or for any precursor on a layer. The hydroxylated Si₃N₄ slab isn't in its lowest form. The values here count from the slab as it was prepared, unless they say otherwise.", "definitions": "Energies are electronic ones, in eV, with no zero-point term. A binding energy, a top and a reaction energy count from the surface and the molecule apart, and are negative where they lie lower. A reaction's top is its highest saddle, or what stands in for one, and its products may lie higher still. Its barrier is that top above the whole molecule's bound state, as it's given. No barrier was searched between that state and the gas or a path's start, so the desorption barrier is taken as the binding's size. A reaction's values are those of the site where its path was followed, and its product may lie lower at another. A table of the fastest reaction's rates takes each method's own fastest at each temperature. But on a layer each reaction's way in from the gas was followed too, and gives the top where it's the harder step. A layer's loss counts from the intact layer, with any co-reactant apart. It's that of one of the better-held molecules, so a weaker one may go sooner, and the last ones later. A method that has no value for it is given r²SCAN+rVV10's in the fates. Those and the uptakes are a freshly dosed layer's, before any co-reactant. A star marks what is bound to the surface, and ·H a molecule or ligand that has taken up a hydrogen.", "rates": {"about": "Rates are by transition-state theory, from each named method's energies on r²SCAN+rVV10's structures, with a value for each temperature. The spread is the range of the methods' logarithms. rev-vdW-DF2 and optB88-vdW are close kin, so their agreement shows little. Gases are ideal, with their translation, rigid rotation, symmetry number and spin. Calculated vibrations are r²SCAN+rVV10's harmonic ones, of the whole molecule and of the surface's light atoms that it engages. A small imaginary one counts as real, and any under 50 cm⁻¹ is raised to that. Vibrations from the clean face are r²SCAN+rVV10's harmonic ones for the same sort of state without the inhibitor, so they leave out any entropy that crowding takes. Estimated vibrations come from a rule of ours, which turns a gas's rigid motions into soft vibrations and is fitted to calculated ones, so their prefactors are only typical ones. On 919 calculated states, most of them outside that fit, it misses the free energy's thermal part by 12% on average (about 13-fold in a rate at 280 °C), and by far more with bulky ligands, so it's shifted to match a like calculated state where there is one. Every site is taken to cover 0.2 nm², to match the calculated one, to ignore its neighbours and to trap each molecule that strikes it while it's empty. Desorption follows from that by detailed balance. “At once” marks a constant over kT/h, about 10¹³ s⁻¹, where this theory fails and no spread is given. A reaction's rate is how fast an unreacted site is converted for good, if that were its only reaction. A product can fall back until its by-product leaves, or until a further step uses it up, which is assumed to take a second. Only the time that a site spends unreacted is counted, so a rate can exceed that step's. A layer's group that leaves as a molecule counts as lost only once it's in the gas. An H atom that splits off an arriving molecule on a metal is assumed not to return. The rate includes the wait for a molecule, so it can't exceed the collisions, and methods that all reach that limit may still differ on the barrier. Tunnelling, other conformers and a weakly bound molecule's free gliding are left out, so the spread isn't the whole error. These are single steps on an ideal face, and not rates of growth.", "celsius": [150, 250, 350], "pressures_Pa": {"precursor": 10, "inhibitor": 100, "co-reactant": 100}}, "surfaces": {"Cu(111)": {"is": "bare Cu(111)", "work_function_eV": {"r²SCAN+rVV10": 4.93}}, "hydroxylated Si₃N₄": {"is": "β-Si₃N₄(0001) with 6.0 OH and 6.0 NH per nm²", "note": "The crystal's own narrow channels run straight through the slab, to its held back. Its lowest empty level lies at its back.", "slab's_band_edges_from_the_vacuum_eV": {"r²SCAN+rVV10": {"highest_filled": -6.61, "lowest_empty": -1.92}, "HSE06-D3(BJ)": {"highest_filled": -7.25, "lowest_empty": -2.17}}}}, "precursor_on_the_clean_surfaces": {"Cu(111)": {"cell": "0.88 nm², 64 atoms before the gas, 4×4 k-points and 510 eV", "whole_molecule": {"held_by": "4 bonds between its Hf and the face's Cu and 3 bonds between its Cl and the face's Cu", "shortest_distances_Å": {"its Hf to the face's Cu": 2.51, "its Cl to the face's Cu": 2.43}, "its_most_stretched_bond": "Hf–Cl, by 8%", "bader_charge_of_the_bound_molecule_e": -0.3, "binding_energy_eV": {"r²SCAN+rVV10": -1.24, "rev-vdW-DF2": -0.72, "optB88-vdW": -0.78, "spread": "0.52 eV (42%)"}, "vibrations": "calculated", "desorption": {"log10_prefactor_per_second_at_250_C": 16.5, "log10_rate_constant_per_second": {"r²SCAN+rVV10": [3.0, 5.6, 7.4], "rev-vdW-DF2": [9.2, 10.6, 11.6], "optB88-vdW": [8.5, 10.1, 11.1], "spread": [6.2, 5.0, 4.2]}}}, "fastest_reaction_by_r²SCAN+rVV10_at_250_C": {"equation": "HfCl₄ → HfCl₃* + Cl*", "doubts": ["Some of these results are doubtful; see the notes after them."], "sort": "scission of its Hf–Cl bond", "lengths_at_its_top_Å": {"Hf–Cl, parting": 2.95}, "bader_charge_of_the_gas's_atoms_at_its_end_e": -0.21, "reaction_energy_eV": {"r²SCAN+rVV10": -1.19, "rev-vdW-DF2": -0.71, "optB88-vdW": -0.77, "spread": "0.48 eV (40%)"}, "vibrations": "calculated", "log10_prefactor_per_second_at_250_C": 12.8, "notes_on_the_results": {"doubts": ["By r²SCAN+rVV10 at 250 °C its product mostly falls back, so its rate rests on the assumed further step, and would be higher if that is quicker, as when its parts move apart on the metal or one of them desorbs."]}}}, "hydroxylated Si₃N₄": {"cell": "1.50 nm², 150 atoms before the gas, 1×1 k-points and 540 eV", "doubts": ["Some of these results are doubtful; see the notes after them."], "whole_molecule": {"held_by": "1 bond between its Hf and the face's O and 4 hydrogen bonds between its Cl and the face's H", "shortest_distances_Å": {"its Hf to the face's O": 1.94, "its Cl to the face's H": 2.16}, "its_most_stretched_bond": "Hf–Cl, by 8%", "bader_charge_of_the_bound_molecule_e": -0.16, "binding_energy_eV": {"r²SCAN+rVV10": -1.52, "rev-vdW-DF2": -1.25, "optB88-vdW": -1.51, "HSE06-D3(BJ)": -1.66, "ωB97M-V": -1.65, "spread": "0.41 eV (27%)"}, "vibrations": "calculated", "desorption": {"log10_prefactor_per_second_at_250_C": 17.3, "log10_rate_constant_per_second": {"r²SCAN+rVV10": [0.6, 3.8, 5.9], "rev-vdW-DF2": [3.7, 6.3, 8.0], "optB88-vdW": [0.6, 3.8, 6.0], "HSE06-D3(BJ)": [-1.1, 2.4, 4.8], "ωB97M-V": [-1.1, 2.4, 4.8], "spread": [4.8, 3.9, 3.2]}}}, "fastest_reaction_by_r²SCAN+rVV10_at_250_C": {"equation": "O–H* + HfCl₄ → O–HfCl₃* + HCl", "doubts": ["Some of these results are doubtful; see the notes after them."], "sort": "exchange of its Cl with the face's O–H", "lengths_at_its_top_Å": {"O–H, parting": 1.01, "H–Cl, forming": 1.93, "Hf–O, forming": 2.29}, "reaction_energy_with_the_by_product_in_the_gas_eV": {"r²SCAN+rVV10": 0.27, "rev-vdW-DF2": 0.43, "optB88-vdW": 0.24, "HSE06-D3(BJ)": 0.17, "ωB97M-V": 0.06, "spread": "0.37 eV (137%)"}, "the_same_with_the_product_settled_to_a_lower_form_which_the_rates_do_not_use_eV": {"r²SCAN+rVV10": -0.07, "rev-vdW-DF2": -0.03, "optB88-vdW": -0.2, "HSE06-D3(BJ)": -0.26, "ωB97M-V": -0.2, "spread": "0.23 eV"}, "desorption_barrier_of_the_by_product_eV": {"r²SCAN+rVV10": 0.41, "rev-vdW-DF2": 0.35, "optB88-vdW": 0.41, "HSE06-D3(BJ)": 0.4, "ωB97M-V": 0.39, "spread": "0.06 eV (15%)"}, "vibrations": "calculated", "log10_prefactor_per_second_at_250_C": 12.3, "notes_on_the_results": {"doubts": ["Another proposed path, which might be lower, came to nothing in DFT.", "A path with a saddle 0.22 eV lower was passed over, for its poorer product or its other stages."]}}, "other_reactions": [{"equation": "N–H* + HfCl₄ → N–HfCl₃* + HCl", "doubts": ["Some of these results are doubtful; see the notes after them."], "r²SCAN+rVV10": {"reaction_energy_with_the_by_product_in_the_gas_eV": 0.58, "the_same_with_the_product_settled_to_a_lower_form_which_the_rates_do_not_use_eV": 0.41}, "notes_on_the_results": {"doubts": ["Another proposed path, which might be lower, came to nothing in DFT.", "A stretch of its way has no located saddle, and a higher one may lie there."]}}], "notes_on_the_results": {"doubts": ["One of the face's protons moved to, or well towards, another atom under the bound molecule. The binding includes that, and no barrier to it was searched for."]}}}, "inhibitor_on_the_clean_surfaces": {"Cu(111)": {"cell": "0.88 nm², 64 atoms before the gas, 4×4 k-points and 510 eV", "whole_molecule": {"held_by": "no bond or hydrogen bond, going by distances", "shortest_distances_Å": {"its N to the face's Cu": 2.35}, "its_most_stretched_bond": "Si–N, by 3%", "bader_charge_of_the_bound_molecule_e": 0.01, "binding_energy_eV": {"r²SCAN+rVV10": -1.16, "rev-vdW-DF2": -0.77, "optB88-vdW": -0.94, "spread": "0.39 eV (34%)"}, "vibrations": "calculated", "desorption": {"log10_prefactor_per_second_at_250_C": 19.7, "log10_rate_constant_per_second": {"r²SCAN+rVV10": [6.9, 9.4, 11.0], "rev-vdW-DF2": [11.5, "at once", "at once"], "optB88-vdW": [9.5, 11.5, 12.8], "spread": [4.6, null, null]}}}, "fastest_reaction_by_r²SCAN+rVV10_at_250_C": {"equation": "SiMe₂(NMe₂)₂ → C₆H₁₇N₂Si* + H*, by C–H scission", "doubts": ["Some of these results are doubtful; see the notes after them."], "sort": "scission of one of its C–H bonds", "lengths_at_its_top_Å": {"C–H, parting": 1.96}, "bader_charge_of_the_gas's_atoms_at_its_end_e": -0.38, "reaction_energy_eV": {"r²SCAN+rVV10": -0.47, "rev-vdW-DF2": -0.07, "optB88-vdW": -0.18, "spread": "0.40 eV (85%)"}, "vibrations": "calculated", "log10_prefactor_per_second_at_250_C": 14.9, "notes_on_the_results": {"doubts": ["By r²SCAN+rVV10 at 250 °C its H could return within a second, so its rate holds only if that H is carried off.", "Its reaction energy is that of a lower form of the product, to which no way was calculated."]}}, "other_reactions": [{"equation": "SiMe₂(NMe₂)₂ → SiMe₂(NMe₂)* + NMe₂*", "doubts": ["Some of these results are doubtful; see the notes after them."], "r²SCAN+rVV10": {"reaction_energy_eV": -0.65}, "notes_on_the_results": {"doubts": ["At 250 °C its product mostly falls back.", "Another proposed path, which might be lower, came to nothing in DFT.", "On its path the molecule comes near its periodic image, so the values include that contact.", "Its reaction energy is that of a lower form of the product, to which no way was calculated."]}}]}, "hydroxylated Si₃N₄": {"cell": "1.50 nm², 150 atoms before the gas, 1×1 k-points and 540 eV", "whole_molecule": {"held_by": "1 hydrogen bond between its N and the face's H", "shortest_distances_Å": {"its N to the face's H": 1.51}, "its_most_stretched_bond": "Si–N, by 4%", "bader_charge_of_the_bound_molecule_e": 0.13, "binding_energy_eV": {"r²SCAN+rVV10": -0.99, "rev-vdW-DF2": -0.92, "optB88-vdW": -1.14, "HSE06-D3(BJ)": -1.01, "ωB97M-V": -0.95, "spread": "0.22 eV (22%)"}, "vibrations": "calculated", "desorption": {"log10_prefactor_per_second_at_250_C": 18.2, "log10_rate_constant_per_second": {"r²SCAN+rVV10": [7.4, 9.5, 10.9], "rev-vdW-DF2": [8.2, 10.1, 11.4], "optB88-vdW": [5.5, 8.0, 9.6], "HSE06-D3(BJ)": [7.1, 9.3, 10.7], "ωB97M-V": [7.7, 9.8, 11.1], "spread": [2.7, 2.1, 1.8]}}}, "fastest_reaction_by_r²SCAN+rVV10_at_250_C": {"equation": "O–H* + SiMe₂(NMe₂)₂ → O–SiMe₂(NMe₂)* + HNMe₂", "doubts": ["Some of these results are doubtful; see the notes after them."], "sort": "exchange of its NMe₂ with the face's O–H", "lengths_at_its_top_Å": {"O–H, parting": 2.29, "H–N, forming": 1.01, "Si–O, forming": 1.81}, "reaction_energy_with_the_by_product_in_the_gas_eV": {"r²SCAN+rVV10": -1.1, "rev-vdW-DF2": -1.01, "optB88-vdW": -1.19, "HSE06-D3(BJ)": -1.2, "ωB97M-V": -1.18, "spread": "0.19 eV (17%)"}, "desorption_barrier_of_the_by_product_eV": {"r²SCAN+rVV10": 0.86, "rev-vdW-DF2": 0.86, "optB88-vdW": 0.96, "HSE06-D3(BJ)": 0.87, "ωB97M-V": 0.78, "spread": "0.18 eV (21%)"}, "vibrations": "calculated", "log10_prefactor_per_second_at_250_C": 11.5, "notes_on_the_results": {"doubts": ["Another proposed path, which might be lower, came to nothing in DFT."]}}}}, "inhibitor_layers": {"Cu(111)": {"form": "a layer of SiC₆H₁₇N₂ from SiMe₂(NMe₂)₂, held by C–Cu bonds (SiMe₂(NMe₂)₂ → SiC₆H₁₇N₂* + ½ H₂)", "molecules_in_the_cell": 3, "molecules_per_nm2": 2.0, "height_Å": 6.1, "bonds_to_the_face": {"C–Cu": {"for_each_molecule": 1.7, "mean_Å": 2.16}, "N–Cu": {"for_each_molecule": 0.7, "mean_Å": 2.19}}, "share_of_the_face_hidden_from_above": 0.95, "widest_opening_from_above_Å": 1.1, "widest_opening_with_one_missing_Å": 5.5, "energy_of_adding_the_first_eV": {"r²SCAN+rVV10": -0.42, "rev-vdW-DF2": 0.03, "optB88-vdW": -0.05, "spread": "0.45 eV (107%)"}, "notes_on_the_results": {"doubts": ["By r²SCAN+rVV10 this form wouldn't be taken up in 100 s at 100 Pa and then stay for a second, between 100 and 300 °C, so the layer may not form.", "At 200 °C, with the inhibitor at 100 Pa and what it gives off at 0.1 Pa, this layer's free energy is about 1.4 eV a cell above that of the clean face, by r²SCAN+rVV10 and a lone molecule's thermal terms. So it would fill only with more of the inhibitor, or less of that gas."]}}, "hydroxylated Si₃N₄": {"form": "a layer of SiC₄H₁₂N from SiMe₂(NMe₂)₂, held by Si–O bonds, in place of some of the face's H (SiMe₂(NMe₂)₂ + H* → SiC₄H₁₂N* + C₂H₇N)", "molecules_in_the_cell": 3, "molecules_per_nm2": 2.0, "height_Å": 3.9, "bonds_to_the_face": {"Si–O": {"for_each_molecule": 1.0, "mean_Å": 1.65}}, "hydrogen_bonds": {"the face's O–H to its N": {"for_each_molecule": 1.0, "mean_Å": 2.26}}, "share_of_the_face_hidden_from_above": 0.85, "widest_opening_from_above_Å": 1.3, "widest_opening_with_one_missing_Å": 6.7, "face's_protons_left_in_the_cell": {"N–H": 9, "O–H": 6}, "energy_of_adding_the_first_eV": {"r²SCAN+rVV10": -1.19, "rev-vdW-DF2": -1.08, "optB88-vdW": -1.27, "HSE06-D3(BJ)": -1.25, "ωB97M-V": -1.27, "spread": "0.19 eV (16%)"}, "loss_by_heat": {"equation": "C₄H₁₂NOSi* + H* → C₄H₁₃NOSi", "reaction_energy_with_the_by_product_in_the_gas_eV": {"r²SCAN+rVV10": 4.5, "rev-vdW-DF2": 4.13, "optB88-vdW": 4.48, "HSE06-D3(BJ)": 4.59, "ωB97M-V": 4.66, "spread": "0.53 eV (12%)"}, "vibrations": "calculated", "log10_rate_per_molecule_per_second": {"r²SCAN+rVV10": [-32.1, -22.1, -15.3], "rev-vdW-DF2": [-27.6, -18.5, -12.3], "optB88-vdW": [-31.8, -21.9, -15.2], "HSE06-D3(BJ)": [-33.1, -23.0, -16.1], "ωB97M-V": [-34.0, -23.7, -16.7], "spread": [6.4, 5.2, 4.4]}}, "loss_by_H₂O": {"equation": "C₄H₁₂NSi* + H₂O → C₄H₁₃NOSi + H*", "reaction_energy_with_the_by_product_in_the_gas_eV": {"r²SCAN+rVV10": 0.63, "rev-vdW-DF2": 0.57, "optB88-vdW": 0.86, "HSE06-D3(BJ)": 0.77, "ωB97M-V": 0.81, "spread": "0.29 eV (46%)"}, "vibrations": "calculated", "log10_rate_per_molecule_per_second": {"r²SCAN+rVV10": [-11.5, -9.2, -7.7], "rev-vdW-DF2": [-12.3, -9.9, -8.3], "optB88-vdW": [-12.5, -10.1, -8.4], "HSE06-D3(BJ)": [-13.9, -11.2, -9.3], "ωB97M-V": [-13.9, -11.2, -9.3], "spread": [2.4, 2.0, 1.6]}}}}, "precursor_on_a_full_layer": {"Cu(111)": "It wasn't calculated, since this layer isn't shown to stay at any of these temperatures, by any of the methods.", "hydroxylated Si₃N₄": {"cell": "1.50 nm², with 201 atoms in the slab and its layer, 1×1 k-points and a cutoff of 540 eV", "not_searched": ["The clean face's reaction N–H* + HfCl₄ → N–HfCl₃* + HCl wasn't searched here."], "whole_molecule": {"held_by": "bonding of its Hf to an inhibitor's N", "shortest_distances_Å": {"its Hf to an inhibitor's N": 2.48}, "height_of_its_Hf_above_the_undisturbed_layer's_highest_heavy_atom_Å": 2.1, "bader_charge_of_the_bound_molecule_e": -0.08, "binding_energy_eV": {"r²SCAN+rVV10": -0.83, "rev-vdW-DF2": -0.68, "optB88-vdW": -0.87, "HSE06-D3(BJ)": -0.88, "ωB97M-V": -0.96, "spread": "0.28 eV (34%)"}, "vibrations": "estimated", "desorption": {"log10_prefactor_per_second_at_250_C": 18.1, "log10_rate_constant_per_second": {"r²SCAN+rVV10": [8.3, 10.2, 11.5], "rev-vdW-DF2": [10.2, 11.7, 12.7], "optB88-vdW": [7.9, 9.9, 11.2], "HSE06-D3(BJ)": [7.8, 9.8, 11.1], "ωB97M-V": [6.8, 8.9, 10.4], "spread": [3.4, 2.8, 2.3]}}}, "fastest_reaction_by_r²SCAN+rVV10_at_250_C": {"equation": "O–H* + HfCl₄ → O–HfCl₃* + HCl", "sort": "exchange of its Cl with the face's O–H", "lengths_at_its_top_Å": {"O–H, parting": 1.65, "H–Cl, forming": 1.34, "Hf–O, forming": 2.07}, "reaction_energy_with_the_by_product_in_the_gas_eV": {"r²SCAN+rVV10": 0.58, "rev-vdW-DF2": 0.76, "optB88-vdW": 0.59, "HSE06-D3(BJ)": 0.46, "ωB97M-V": 0.4, "spread": "0.36 eV (62%)"}, "desorption_barrier_of_the_by_product_eV": "The products lie under 0.1 eV higher apart than where the path ended, which may be a strained state.", "vibrations": "calculated and from the clean face and estimated", "log10_prefactor_per_second_at_250_C": 13.1}, "other_reactions": [{"equation": "O–[C₄H₁₂NSi]* + HfCl₄ → O–HfCl₃* + [C₄H₁₂NSi]Cl, where the inhibitor's group is in square brackets", "r²SCAN+rVV10": {"reaction_energy_with_the_by_product_in_the_gas_eV": 0.33}}]}}, "precursor_on_a_layer_with_one_molecule_missing": {"Cu(111)": "It wasn't calculated, since this layer isn't shown to stay at any of these temperatures, by any of the methods.", "hydroxylated Si₃N₄": {"cell": "1.50 nm², with 184 atoms in the slab and its layer, 1×1 k-points and a cutoff of 540 eV", "doubts": ["Some of these results are doubtful; see the notes after them."], "not_searched": ["The clean face's reaction N–H* + HfCl₄ → N–HfCl₃* + HCl wasn't searched here."], "whole_molecule": {"held_by": "bonding of its Hf to the face's O and hydrogen bonding of its Cl to the face's H", "shortest_distances_Å": {"its Cl to the face's H": 2.34, "its Hf to the face's O": 1.98}, "height_of_its_Hf_above_the_undisturbed_layer's_highest_heavy_atom_Å": -0.8, "bader_charge_of_the_bound_molecule_e": -0.16, "binding_energy_eV": {"r²SCAN+rVV10": -1.76, "rev-vdW-DF2": -1.55, "optB88-vdW": -1.86, "HSE06-D3(BJ)": -1.93, "ωB97M-V": -1.89, "spread": "0.38 eV (22%)"}, "vibrations": "estimated", "desorption": {"log10_prefactor_per_second_at_250_C": 18.0, "log10_rate_constant_per_second": {"r²SCAN+rVV10": [-2.7, 1.3, 3.9], "rev-vdW-DF2": [-0.1, 3.4, 5.7], "optB88-vdW": [-3.9, 0.3, 3.1], "HSE06-D3(BJ)": [-4.8, -0.4, 2.6], "ωB97M-V": [-4.2, 0.1, 2.9], "spread": [4.7, 3.8, 3.1]}}}, "other_reactions": [{"equation": "O–[C₄H₁₂NSi]* + HfCl₄ → O–HfCl₃* + [C₄H₁₂NSi]Cl, where the inhibitor's group is in square brackets", "r²SCAN+rVV10": {"reaction_energy_with_the_by_product_in_the_gas_eV": 0.51}}], "notes_on_the_results": {"doubts": ["A proton of the surface has already moved in the bound state, from which no path was searched, so a barrier from it is an upper limit, and a rate that waits on it a lower one.", "The search took the layer to a lower form. Relaxed alone in r²SCAN+rVV10, it lies 0.09 eV lower for the bound precursor, and that energy counts from it. No barrier to the layer's change was calculated.", "Other bonds changed too, or an inhibitor was pushed up, and the energies include that."]}}}, "comparison": {"about": "These are calculated steps on ideal slabs, and no forecast of whether or where a film grows, even where the methods agree. A rule that we built on such steps called 22 of 50 published cases of selective deposition rightly (44%), where always saying “no selectivity” gets 25. What follows comes from the same states as the rates above. The precursor's uptake is how often an empty site gains it for at least a second. Where the bound molecule stays that long, every collision is assumed to count, less any that a calculated saddle before that state turns back. Otherwise it's the collisions times the chance of its likeliest reaction that leaves its central atom there. It has a range where a product can fall back or carry that atom off, or where the whole molecule, if it ignored its neighbours, would fill most sites but leaves within a second, as the further step that uses that state up takes a second or no time. Where r²SCAN+rVV10 has a by-product leave within that second, its calculated exit is the further step, and gives no range. By our own criterion the inhibitor stays where a lone molecule takes the layer's form within 100 s at 100 Pa, and then can't return to the gas within a second. A form that loses an H to a metal, or an acidic one to a bare metallic nitride's N or a metal's adsorbed O (whose hop to the metal is assumed), stays instead unless it's over 0.2 eV uphill in free energy, with that H adsorbed or gone as H₂ at 0.1 Pa, and always where we lack the H's energy. The layer is then taken to be complete, unless heat removes one of its molecules, or takes one over the top of a scission on a metal (other than a β hydrogen's), within a second, which may only thin it, and the precursor then has no rate. Nor has it where a form that wouldn't last crosses such a top, or loses one of two fragments other than H, sooner than it returns to the gas. Otherwise, where no form stays the surface is taken to be clean, though a few molecules may still break there, and where only another form does, whose layer wasn't calculated, the precursor has no rate. A layer is full by our own cut-off on what a further molecule gains, and a missing molecule's site is as it was before the inhibitor came. Further bonds, cross-links and reactions of a molecule's leftover ligands are left out, and only a few sorts of loss were searched. A form that has given off a by-product is assumed not to return, though on a hydroxylated oxide it might, by taking a neighbouring OH's proton.", "the_inhibitor's_fate": {"Cu(111)": {"r²SCAN+rVV10": ["has no known fate (its layer's energies and a lone molecule's disagree)", "doesn't stay", "doesn't stay"], "rev-vdW-DF2": ["doesn't stay", "doesn't stay", "doesn't stay"], "optB88-vdW": ["doesn't stay", "doesn't stay", "doesn't stay"]}, "hydroxylated Si₃N₄": {"r²SCAN+rVV10": ["stays", "stays", "stays"], "rev-vdW-DF2": ["reacts too slowly to stay", "reacts too slowly to stay", "reacts too slowly to stay"], "optB88-vdW": ["stays", "stays", "stays"], "HSE06-D3(BJ)": ["stays", "stays", "stays"], "ωB97M-V": ["stays", "stays", "stays"]}}, "log10_of_the_precursor's_uptake_on_Cu(111)_over_that_on_hydroxylated Si₃N₄": {"without the inhibitor": {"r²SCAN+rVV10": ["-3.0 to 6.8", "-5.5 to 6.5", "-0.9 to 6.2"], "rev-vdW-DF2": ["-8.8 to 9.2", "-1.8 to 8.4", "-3.3 to 7.7"], "optB88-vdW": ["-8.1 to 6.5", "-9.6 to 6.2", "-4.6 to 6.0"], "spread": [5.8, 7.8, 3.7]}}, "at_250_C": {"the inhibitor": "By r²SCAN+rVV10, on Cu(111) the inhibitor doesn't stay, and on hydroxylated Si₃N₄ it stays. On hydroxylated Si₃N₄ each of its molecules keeps a reactive group on its Si, whose further reactions are left out. By rev-vdW-DF2, on hydroxylated Si₃N₄ it reacts too slowly to stay.", "without the inhibitor": "By r²SCAN+rVV10, on Cu(111) the precursor is taken up by reacting (HfCl₄ → HfCl₃* + Cl*), at about 10^-1 s⁻¹, or at about 10^4 s⁻¹ if that product, which can fall back, is used up at once. On hydroxylated Si₃N₄ the precursor is taken up by reacting (O–H* + HfCl₄ → O–HfCl₃* + HCl), at about 10^-2 s⁻¹, or at about 10^4 s⁻¹ if the whole molecule, which fills most sites but leaves within a second, is used up at once. On hydroxylated Si₃N₄ that reaction may have an easier way than the one that is given, so the rate may be too low. Its calculated uptake is left undecided between the two by all 3 methods."}}}